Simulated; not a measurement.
{"formula": "C12H8Br2HgN4", "space_group": "P-1", "property": "relaxed structure and formation energy", "method": {"name": "r²SCAN+rVV10", "program": "dft", "known_error": "On molecular and organic crystals with hydrogen in our tests, none with a Hubbard U, it put 14 formation energies 0.1 eV per atom below their measured enthalpies, and made volumes 5% too small, on average. Its competing phases and elements may have used any of our builds. Put on one zero, their energies agreed within 0.13 meV per atom in nine of ten, but about one magnetic run in fifty ended in another state."}, "notes": ["The values with spin–orbit coupling rest on a further run, with no atom moved. All the others leave it out.", "The hull is built from a list of measured and predicted phases of these elements, in the same method. Most of those were relaxed by a learned potential and then loosely by DFT, which in a few left the potential's cell as it was.", "The formation energy leaves out zero-point energy, which matters with so much hydrogen.", "The cohesive energy is relative to free atoms, and not to free molecules.", "An organic compound can lie far above the hull and still keep, since its bonds change only over high barriers.", "The groups are judged by their atoms' distances, and leave out bonds to metals.", "A label such as C1 counts that element's sites, in the structure's order.", "Our list of phases has no other structure of this formula, so none was compared.", "In a crystal of molecules, the gap in r²SCAN+rVV10 was typically 35 to 45% narrower than by G₀W₀ in our tests."], "structure": {"cell": {"a": 8.634, "b": 8.993, "c": 9.806, "alpha": 80.41, "beta": 71.3, "gamma": 82}, "sites": [["Hg", "2i", 0.113, 0.1885, 0.2848], ["C", "2i", 0.0884, 0.2156, 0.8836], ["C", "2i", 0.1142, 0.178, 0.6357], ["C", "2i", 0.1547, 0.1315, 0.7642], ["C", "2i", 0.2636, 0.0027, 0.7735], ["C", "2i", 0.2812, 0.979, 0.5303], ["C", "2i", 0.3274, 0.9255, 0.654], ["C", "2i", 0.3422, 0.5401, 0.8665], ["C", "2i", 0.3612, 0.6444, 0.9477], ["C", "2i", 0.3759, 0.4359, 0.2797], ["C", "2i", 0.4665, 0.3931, 0.6614], ["C", "2i", 0.477, 0.4983, 0.7507], ["C", "2i", 0.4893, 0.2952, 0.09], ["N", "2i", 0.0375, 0.2833, 0.9818], ["N", "2i", 0.177, 0.1025, 0.5217], ["N", "2i", 0.3611, 0.3342, 0.2018], ["N", "2i", 0.4591, 0.3084, 0.5875], ["H", "2i", 0.0302, 0.2777, 0.6247], ["H", "2i", 0.226, 0.4928, 0.8914], ["H", "2i", 0.2601, 0.6801, 0.038], ["H", "2i", 0.2694, 0.4658, 0.3691], ["H", "2i", 0.2958, 0.9668, 0.8728], ["H", "2i", 0.3287, 0.9208, 0.4349], ["H", "2i", 0.4121, 0.8248, 0.6537], ["H", "2i", 0.4704, 0.2108, 0.031], ["Br", "2i", 0.098, 0.6033, 0.6255], ["Br", "2i", 0.2638, 0.9606, 0.1684]], "relaxed_in": "r²SCAN+rVV10", "before_relaxation": {"source": "a measured one from the Crystallography Open Database", "space_group": "P-1", "cell": {"a": 8.582, "b": 9.407, "c": 9.856, "alpha": 81.94, "beta": 71.44, "gamma": 80.51}, "sites": [["Hg", "2i", 0.1146, 0.1947, 0.2831], ["C", "2i", 0.1041, 0.2275, 0.8706], ["C", "2i", 0.1242, 0.1846, 0.6251], ["C", "2i", 0.1632, 0.1384, 0.753], ["C", "2i", 0.2613, 0.0067, 0.7636], ["C", "2i", 0.2716, 0.9792, 0.5244], ["C", "2i", 0.3152, 0.9253, 0.6468], ["C", "2i", 0.3441, 0.5491, 0.8719], ["C", "2i", 0.3621, 0.6544, 0.9499], ["C", "2i", 0.3752, 0.4288, 0.2778], ["C", "2i", 0.471, 0.401, 0.6668], ["C", "2i", 0.4782, 0.5089, 0.7548], ["C", "2i", 0.4907, 0.2866, 0.0897], ["N", "2i", 0.0583, 0.2988, 0.9646], ["N", "2i", 0.1781, 0.1057, 0.5129], ["N", "2i", 0.3603, 0.3273, 0.2021], ["N", "2i", 0.4673, 0.3162, 0.5956], ["H", "2i", 0.0587, 0.2729, 0.618], ["H", "2i", 0.2466, 0.5073, 0.8971], ["H", "2i", 0.2752, 0.6851, 0.0286], ["H", "2i", 0.2854, 0.4591, 0.3546], ["H", "2i", 0.2901, 0.9741, 0.847], ["H", "2i", 0.3094, 0.9246, 0.4459], ["H", "2i", 0.3796, 0.8359, 0.6508], ["H", "2i", 0.4813, 0.216, 0.0365], ["Br", "2i", 0.0962, 0.6022, 0.6255], ["Br", "2i", 0.2491, 0.9747, 0.1597]]}}, "values": {"formation_energy_eV_per_atom": 0.041, "energy_above_hull_meV_per_atom": 311, "cohesive_energy_eV_per_atom": 4.92, "band_gap_eV": 3.34, "gap_is_direct": false, "least_direct_gap_eV": 3.39, "density_g_per_cm3": 2.67, "volume_Å3_per_atom": 13.11, "magnetic_order": "none", "formation_energy_with_spin_orbit_eV_per_atom": 0.042, "band_gap_with_spin_orbit_eV": 3.27, "least_direct_gap_with_spin_orbit_eV": 3.32, "covalent_groups_of_non_metals_per_formula_unit": {"C6H4N2": 2}, "dimensions_of_bonding": 0, "is_polar": false, "nearest_neighbours_Å": {"C–H": 1.08, "C–N": 1.16, "C–C": 1.38, "Hg–Br": 2.48}, "neighbours": {"Hg": "2 Br at 2.48 and 2.51 Å and 2 N at 2.51 and 2.53 Å [HgBr₂N₂, with angles of 88 to 164°]", "C1 and C10": "1 N at 1.16 Å and 1 C at 1.42 Å (N–C–C 179°)", "C2, C5, C9 and C12": "1 H at 1.08 to 1.09 Å, 1 N at 1.33 to 1.34 Å and 1 C at 1.39 to 1.40 Å (N–C–C 121 to 123°)", "C3 and C11": "3 C at 1.40 to 1.42 Å", "C4, C6, C7 and C8": "1 H at 1.08 Å and 2 C at 1.38 to 1.40 Å (C–C–C 118 to 119°)", "N1 and N4": "1 C at 1.16 Å", "N2 and N3": "2 C at 1.33 to 1.34 Å (119° apart) and 1 Hg at 2.51 to 2.53 Å", "H1, H2, H3, H4, H5, H6, H7 and H8": "1 C at 1.08 to 1.09 Å", "Br1 and Br2": "1 Hg at 2.48 to 2.51 Å"}, "lowest_mixture_of_other_formulas": [{"formula": "NH4Br", "space_group": "P-43m", "share_of_atoms": 0.444, "formation_energy_eV_per_atom": -0.6, "structure_is_from": "the Materials Project"}, {"formula": "C", "share_of_atoms": 0.444}, {"formula": "N2", "space_group": "P4_2/mnm", "share_of_atoms": 0.074, "formation_energy_eV_per_atom": -0.047, "structure_is_from": "the Materials Project"}, {"formula": "Hg", "share_of_atoms": 0.037}], "energy_above_that_mixture_meV_per_atom": 311}, "measured": ["Measured at 120 K: a = 8.582 Å, b = 9.407 Å, c = 9.856 Å, α = 81.94°, β = 71.44° and γ = 80.51° (Ghiasi, Acta Crystallographica E, 2011; COD 2229930). The relaxed volume is 4.4% smaller. In the measured cell, the relaxed fractional coordinates put every atom within 0.29 Å of its measured place."], "notes_on_the_results": {"notes": ["DFT reaches this structure both by itself and after a learned potential has taken the relaxation's first steps. No distortion of lower symmetry was looked for, except any that an order of spins or orbitals brings, so the crystal may be unstable against one.", "The strongest bonds, judged by their lengths, form separate HgC₁₂N₄H₈Br₂ groups, and the shortest contact between those is N–H at 2.52 Å. Between atoms other than H it is C–N at 3.12 Å.", "The formation energy is relative to solid Hg, graphite, N₂ molecules, H₂ molecules and solid Br₂.", "No moments survive from a start with parallel spins.", "The band gap is indirect, from the zone-boundary point k = (0.5, 0.5, 0) to the zone-boundary point k = (0.5, 0, 0). The least direct gap lies at the zone-boundary point k = (0.5, 0.5, 0). Here k is in the reciprocal axes of the conventional cell."]}, "run_times": {"relaxation_and_ground_state": ["The learned potential PET-MAD, first guess at the structure, which DFT may not use (54 atoms): 31 s on 4 vCPUs (AMD EPYC).", "r²SCAN+rVV10 single point, 3 runs (54 atoms): from 7 s (12 k-points) to 20 s (18 k-points, spin-polarised) on 16 vCPUs, summing to 37 s.", "r²SCAN+rVV10 relaxation, 4 runs (54 atoms): from 17 s (12 k-points, 11 steps) to 53 s (72 k-points, 2 steps) on 16 vCPUs, summing to 1.9 min.", "r²SCAN+rVV10 single point with band energies, 3 runs (54 atoms, 18 k-points): from 29 s (bands at 30 k-points) to 69 s (bands at 69 k-points) on 16 vCPUs (Intel Xeon), summing to 2.5 min.", "r²SCAN+rVV10+SOC single point with band energies (54 atoms, 12 k-points, bands at 14 k-points): 20 s on 16 vCPUs (AMD EPYC).", "Together these used 88 vCPU-minutes."]}}